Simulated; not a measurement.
{"fragment": "CH3", "formula": "CH3", "covered_by": "(Cp)*, 3 in the cell, or 1.7 a nm²", "abbreviations": {"Cp": "cyclopentadienyl, C5H5"}, "face": "Rh(211)", "about": "Part of a network of reactions for the thermal atomic layer deposition of Rh on itself. The slab was cut from the crystal at rev-vdW-DF2's lattice (a = 3.811 Å), and is 8.4 Å thick, with its lowest 50% of atoms held. It has (111) terraces three atoms wide, between (100) steps. In rev-vdW-DF2's tests of this slab with Cl, CO and an adatom, a finer k-mesh than the energies' moved an energy of adsorption by up to 0.02 eV (1.3%), a wider cell (where the site was the same) by 0.006 eV (0.4%), and more held layers by 0.03 eV (1.7%), where the percentages are of those energies' mean size. The clean slab has no moment in rev-vdW-DF2, but r²SCAN+rVV10 has a magnetic state that is 2 meV an atom lower, which isn't used.", "method": "Plane-wave PAW DFT in our DFT code. rev-vdW-DF2 made the structures and vibrations, from starts that learned potentials proposed, and r²SCAN+rVV10, optB88-vdW and RPBE are single points on those structures. optB88-vdW is close kin to rev-vdW-DF2, so their agreement shows little. RPBE has no dispersion, so it binds large fragments too weakly, to the slab and to each other. A star marks what is adsorbed. Energies are electronic, with no zero-point energy unless they say so. PET-MAD ran with D3 dispersion. The slab is Rh120, with its lowest 60 atoms held, in a cell of 1.78 nm² by 25 Å, with a dipole correction. Its k-mesh is 2×2 shifted for structures and 2×2 shifted for energies, which are extrapolated from a Gaussian smearing of 0.2 eV. Each energy had a search for lower electronic states. rev-vdW-DF2's also tested for a magnet, and the other methods have spin only where it found one. In a bond or a structure the slab's atoms are marked (s) and the layer's (l), and z is from the slab's highest atom under the layer alone. Atoms count as bonded within 1.22 times the sum of their covalent radii plus 0.1 Å, and hollows of different stacking aren't told apart. Wavenumbers are with the slab held still, so by the reduced mass the stretch of a bond to one of its atoms is too low, by up to about half where that atom is much the lighter. The layer is held still too, so the stretch of a heavy atom's bond to one of its light atoms can be several times too low. The layer's copies are spectators, and whatever the equation names is added to them. Every structure has that same count, which stay whole on the slab but are arranged anew, and its energy is taken against the layer alone, as its own search arranged it, which needn't be the lowest way. What is added can squeeze the spectators into the rest of a small cell, which can cost more than on a wide face at this coverage. Only a metal atom that is added, bare or in a complex, may bond to spectators, and not if one of its ligands is their like. Any other bond to one counts as another species, and so as another step. Whether such a layer would form, or last at a process's temperature, isn't tested here.", "the_layer_alone_in_rev-vdW-DF2": {"copies_by_their_bonds": {"C to 1 Rh (×5)": 3}}, "known_errors": ["Against 9 binding energies of H, O and small molecules on Ru, Rh and Ir, derived from measurements, the mean absolute error was 0.33 eV (29% of the mean size) in rev-vdW-DF2, 0.49 (43%) in r²SCAN+rVV10, 0.33 (29%) in optB88-vdW and 0.29 (25%) in RPBE. In rev-vdW-DF2, all of them were too strong. RPBE's error is mostly that of NH₃ and two alkanes, which it binds too weakly or not at all. In rev-vdW-DF2, 7 differences between them of over 0.2 eV (0.61 on average) were 25% off, and 100% had the right sign. So rev-vdW-DF2 missed our pass mark (0.2 eV and 25%, with differences under 50% off and 85% right in sign). Trends between faces are barely tested. No measured case had a halogen, a precursor or a large ligand, or was on Mo or a compound.", "That check is of clean faces. Among spectators only two values were checked, water's binding among O on Ru and CO's barrier to burning among O on Rh (with 0.44 of a layer, against the measured 0.5), and the mean absolute error was 0.18 eV (20% of the mean size) in rev-vdW-DF2, 0.33 (37%) in r²SCAN+rVV10, 0.18 (21%) in optB88-vdW and 0.27 (30%) in RPBE. These are too few for a pass.", "A lower arrangement may exist. A fragment that is no step's reactant has seldom had such a start.", "Of 161 random states and tops on covered faces, a search twice as long from another seed found one lower by over 0.1 eV for 29 (18%), by 1.12 eV at most, and only a higher one for 25. It found one for 1 of the 2 that had none.", "In 14 random cases with no spin in the narrower cells, VASP's r²SCAN+rVV10 gave the saddles' heights over their two ends within 0.008 eV of this program's on average (1.0% of their mean size), and 0.04 eV at worst."], "search": "The learned potential PET-MAD relaxed 66 starts, and then 32 changes to the lowest. Some were set aside, as a spectator broke up (5 starts); it bonded to a spectator (4 starts). Another learned potential relaxed the lowest again. DFT relaxed 4 of the proposed structures.", "reaction": "CH3(g) → CH3*", "its_energy_eV": {"covered": {"rev-vdW-DF2": -2.38, "r²SCAN+rVV10": -2.36, "optB88-vdW": -2.31, "RPBE": -1.81, "range": "0.57 eV, 26% of their mean size (0.07 eV without RPBE)", "signs": "agree"}, "clean": {"rev-vdW-DF2": -2.43, "r²SCAN+rVV10": -2.4, "optB88-vdW": -2.35, "RPBE": -1.88}}, "rise_from_the_clean_face_eV": {"rev-vdW-DF2": 0.04, "r²SCAN+rVV10": 0.04, "optB88-vdW": 0.04, "RPBE": 0.07, "range": "0.03 eV, of values near zero (0.00 eV without RPBE)", "signs": "agree"}, "in_rev-vdW-DF2": {"bonded": "C to 2 Rh; H to 1 Rh", "bonded_on_the_clean_face": "C to 2 Rh; H to 1 Rh", "bonds_to_the_slab_Å": {"C1–Rh(s)": [2.1, 2.3], "H3–Rh(s)": [1.93]}, "own_bonds_Å": {"C1–H2": 1.1, "C1–H3": 1.15, "C1–H4": 1.1}, "bader_charge_e": -0.22, "bader_charges_e": {"C1": -0.26, "H2": 0.03, "H3": -0.01, "H4": 0.02}, "work_function_eV": {"the_layer_alone": 4.18, "with_it": 4.11}, "wavenumbers_cm-1": "92 195 223 424 591 650 1225 1252 1390 2415 2927 3001", "to_the_nearest_spectators_Å": ["H4–H(l) 2.32", "H2–H(l) 2.94", "H4–H(l) 5.13"], "structure_Å": "C1 0.00 0.00 1.71; H2 -0.69 -0.56 2.36; H3 -0.34 1.09 1.86; H4 1.03 -0.03 2.09; Rh(s) -0.54 1.40 -0.03; Rh(s) -0.05 -1.20 -0.02; H(l) 3.20 -0.72 1.63; H(l) -1.23 -3.43 2.08; H(l) 4.00 4.16 2.08"}, "notes": ["Some of the clean face's values are from a cell of another width."], "run_times": ["a search for a fragment's layers with the learned potential PET-MAD (220 atoms): 8,551 s on 16 vCPUs (AMD EPYC).", "anneals by molecular dynamics, and relaxations with a learned potential, and not DFT (150 atoms): 144 s on one shared H100.", "relaxations with a learned potential, and not DFT, 2 runs (150 to 154 atoms): 2 s each on one shared H100.", "rev-vdW-DF2 relaxation of a slab in our DFT code, 8 runs (150 to 154 atoms): 270 to 1,028 s each on 16 vCPUs (AMD EPYC, Intel Xeon).", "rev-vdW-DF2 single point on a slab in our DFT code, with a search for lower electronic states, 4 runs (150 to 154 atoms): 117 to 951 s each on 16 vCPUs (AMD EPYC, Intel Xeon).", "a search for a fragment's poses with the learned potential PET-MAD (124 atoms): 188 s on 16 vCPUs (Intel Xeon).", "a search for a fragment's poses among spectators with the learned potential PET-MAD (154 atoms): 430 s on 16 vCPUs (Intel Xeon).", "r²SCAN+rVV10 single point on a slab in our DFT code, with a search for lower electronic states, 2 runs (150 to 154 atoms): 326 to 335 s each on 16 vCPUs (AMD EPYC).", "optB88-vdW single point on a slab in our DFT code, with a search for lower electronic states, 2 runs (150 to 154 atoms): 198 to 335 s each on 16 vCPUs (Intel Xeon).", "RPBE single point on a slab in our DFT code, with a search for lower electronic states, 2 runs (150 to 154 atoms): 78 to 79 s each on 16 vCPUs (AMD EPYC).", "rev-vdW-DF2 force constants of an adsorbate by finite differences in our DFT code (154 atoms): 1,275 s on 16 vCPUs (AMD EPYC)."]}